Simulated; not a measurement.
{"formula": "Co3Ge7", "space_group": "Im-3m", "property": "electric field gradients and quadrupole couplings", "method": {"name": "r²SCAN", "program": "dft", "known_error": "In our tests on 74 crystals, 83 quadrupole couplings of various elements lay typically 10% from the measured ones, and within 25% four times in five, though small ones can be far off."}, "notes": ["The gradients are for atoms at rest. Vzz is the tensor's principal value of largest size. A coupling is the size of eQVzz/h, for the isotope's tabulated quadrupole moment Q (Stone, IAEA, INDC(NDS)-0833, 2021). A site's number counts its element's sites in the structure's order.", "The remaining notes are on the crystal's structure and ground state.", "r²SCAN puts the magnetic metals Cr, Fe and Co too low in energy beside many of their compounds, so one that has been made can seem unstable, most of all where that element is among its competing phases."], "caution": "Some of these results are doubtful; see the notes after them.", "values": {"sites": {"Co": {"Vzz_1e21_V_per_m2": -1.14, "asymmetry": 0.0, "Vzz_axis": "along ⟨100⟩ (towards a neighbouring Co)", "isotope": "59Co", "quadrupole_coupling_size_MHz": 11.6, "highest_NQR_line_MHz": 2.49}, "Ge1": {"Vzz_1e21_V_per_m2": -9.01, "asymmetry": 0.0, "isotope": "73Ge", "quadrupole_coupling_size_MHz": 42.7, "highest_NQR_line_MHz": 7.11}, "Ge2": {"Vzz_1e21_V_per_m2": 1.08, "asymmetry": 0.0, "isotope": "73Ge", "quadrupole_coupling_size_MHz": 5.12, "highest_NQR_line_MHz": 0.853}}}, "structure": {"cell": {"a": 8.319}, "sites": [["Co", "12e", 0.3444, 0, 0], ["Ge", "12d", 0.25, 0, 0.5], ["Ge", "16f", 0.1647, 0.1647, 0.1647]], "relaxed_in": "r²SCAN", "starting_structure": "a calculated one from the Alexandria database"}, "ground_state": {"method": "r²SCAN", "program": "dft", "energy_above_hull_meV_per_atom": 102, "magnetic_order": "none"}, "notes_on_the_results": {"notes": ["Among the atoms of Co, Vzz lies along 3 different directions.", "By Löwdin's projections, Co's d orbitals hold 8.01 electrons, and dxy + dx²−y² − (dxz + dyz)/2 − dz² is −0.05, with z along the axis of Vzz. These counts move charge from anions to cations, so they compare only between sites with like neighbours, and to about 0.03 electron. A positive imbalance makes Vzz more positive, but uneven p orbitals, which aren't counted, often outweigh it.", "At Ge1 and Ge2, a coarser mesh of k-points may change the gradient by up to a quarter, or by 0.04 × 10²¹ V/m² where it is small."]}, "run_times": {"this_property": ["r²SCAN single point with electric field gradients (20 atoms, 9×9×9 k-mesh): 9 s on 16 vCPUs (AMD EPYC).", "r²SCAN single point with electric field gradients (20 atoms, 7×7×7 k-mesh): 30 s on 4 vCPUs (Intel Xeon).", "r²SCAN single point (20 atoms, 7×7×7 k-mesh): 40 s on 4 vCPUs (Intel Xeon).", "Together these used 7.1 vCPU-minutes."]}}